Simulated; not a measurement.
{"formula": "Tl3Zn2Cl2F5", "space_group": "I4/mmm", "property": "effective masses", "method": {"name": "r²SCAN+rVV10 without spin–orbit coupling or phonons, as the bare bands' conductivity masses, averaged over each edge's carriers at 300 K", "program": "The DFT code and BoltzTraP2 26.3.1", "known_error": "In our tests against HSE06 with spin–orbit coupling, r²SCAN's mean masses were 8% off for the electrons of 12 semiconductors and 13% off for the holes of nine, which were mostly too light."}, "notes": ["A carrier's mass is the harmonic mean over directions.", "The distance to the next band is the least at one k-point, among the states within 0.1 eV of the edge.", "Spin–orbit coupling on its heavy atoms can change the masses markedly.", "Values are capped at 50 mₑ. A heavier mass is only rough, and the interpolation's noise can make it far too light.", "Coordinates of k are in the reciprocal axes of the conventional cell.", "The remaining notes are on the crystal's structure and ground state.", "Without spin–orbit coupling, the gap in r²SCAN+rVV10 of a halide of Tl or Pb is typically about 10% too narrow.", "With spin–orbit coupling a gap in r²SCAN+rVV10 is usually too narrow, so it needn't be nearer the real one than the gap without."], "caution": "The crystal's structure or ground state is in some doubt; see the notes after the results.", "values": {"electron_mass_mₑ": 0.7, "electron_masses_by_direction_mₑ": {"in the ab plane": 0.92, "along c": 0.47}, "electron_density_of_states_mass_mₑ": 0.72, "effective_density_of_conduction_states_at_300_K_per_cm3": 1.5e+19, "conduction_bottom_at": "Γ", "distance_to_the_next_conduction_band_eV": 0.78, "hole_mass_mₑ": 0.63, "hole_masses_by_direction_mₑ": {"in the ab plane": 0.42, "along c": "over 50"}, "hole_density_of_states_mass_mₑ": 3.0, "effective_density_of_valence_states_at_300_K_per_cm3": 1.3e+20, "valence_top_at": "zone-boundary point k = (0.5, 0, 0.5)", "distance_to_the_next_valence_band_eV": 0.0}, "structure": {"cell": {"a": 4.273, "c": 23.179}, "sites": [["Tl", "2a", 0, 0, 0], ["Tl", "4e", 0, 0, 0.1686], ["Zn", "4e", 0, 0, 0.4144], ["Cl", "4e", 0, 0, 0.3117], ["F", "2b", 0, 0, 0.5], ["F", "8g", 0, 0.5, 0.0838]], "relaxed_in": "r²SCAN+rVV10", "starting_structure": "a calculated one from the Alexandria database"}, "ground_state": {"method": "r²SCAN+rVV10", "program": "dft", "energy_above_hull_meV_per_atom": 37, "magnetic_order": "none"}, "notes_on_the_results": {"notes": ["Holes, whose edge lies at the zone-boundary point k = (0.5, 0, 0.5): 0.42 mₑ in the ab plane and 220 along c, with a harmonic mean of 0.63. Their density-of-states mass, with all bands and valleys, is 2.97 mₑ. At the edge's own wavevector, the next band lies 0.01 eV lower. Among the states within 0.1 eV of the edge, that vertical distance falls to zero.", "The remaining notes are on the crystal's structure and ground state.", "The crystal's strongest bonds, judged by their lengths, formed layers before its relaxation, and now form a three-dimensional network."]}, "run_times": {"this_property": ["r²SCAN+rVV10 single point with band energies, 2 runs (12 atoms, 49 k-points): 8 s (bands at 1 k-point) and 13 s (bands at 35 k-points) on 4 vCPUs (Intel Xeon).", "r²SCAN+rVV10 single point with band energies, 5 runs (12 atoms, 49 k-points): from 9 s (bands at 199 k-points) to 23 s (bands at 320 k-points) on 16 vCPUs (Intel Xeon), summing to 75 s.", "BoltzTraP2, band interpolation and Boltzmann transport (12 atoms, 3 bands, 538 irreducible k-points): 13 s on 4 vCPUs (AMD EPYC).", "Together these used 22 vCPU-minutes."]}}